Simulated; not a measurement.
{"formula": "Ca6Pd2Ga", "space_group": "Immm", "property": "Bader charges", "method": {"name": "r²SCAN, with Bader's analysis of the density", "program": "our DFT code", "known_error": "In our tests on over 100 crystals, our DFT code's and VASP's mean charges of an element differed by 0.01 e in the median, and by about 0.3 e at most, in perchlorates, where our DFT code's match a calculation with all the electrons."}, "notes": ["Sites are numbered by element in the order of the structure's list, and are given only where an element's atoms differ by 0.05 e or more.", "A Bader charge is not an oxidation state: in a salt it's usually smaller, and in an alloy it also counts how the atoms share the space.", "Our own script averages the atoms' charges, and gives any maximum of the density on a bond between two like atoms of a non-metal or metalloid to those atoms.", "Electrons between the atoms, as in an electride, count as an atom's unless the density has a maximum there."], "caution": "The crystal's structure or ground state is in some doubt; see the notes after the results.", "structure": {"cell": {"a": 9.607, "b": 9.806, "c": 10.91}, "sites": [["Ca", "8l", 0, 0.3125, 0.2454], ["Ca", "8m", 0.1828, 0, 0.1588], ["Ca", "8n", 0.2878, 0.3243, 0], ["Pd", "4g", 0, 0.1989, 0], ["Pd", "4i", 0, 0, 0.3705], ["Ga", "2b", 0, 0.5, 0.5], ["Ga", "2d", 0.5, 0, 0.5]], "relaxed_in": "r²SCAN", "starting_structure": "a calculated one from the Alexandria database"}, "values": {"mean_charges_e": {"Ca": 1.18, "Pd": -2.23, "Ga": -2.32}, "charges_of_unlike_sites_e": {"Ca1": 1.14, "Ca2": 1.18, "Ca3": 1.24, "Ga1": -2.87, "Ga2": -1.77}, "mean_basin_volumes_Å3": {"Ca": 18.4, "Pd": 43.2, "Ga": 53.9}, "electrons_outside_the_atoms_per_formula_unit": 0.32}, "ground_state": {"method": "r²SCAN", "program": "our DFT code", "energy_above_hull_meV_per_atom": 44, "magnetic_order": "ferromagnetic"}, "notes_on_the_results": {"notes": ["The density has maxima away from the nuclei, whose 0.32 electrons per formula unit belong to no atom.", "The basins leave out 2% of the cell, where the density is under 0.001 electrons per bohr³ or belongs to no atom.", "The remaining notes are on the crystal's structure and ground state.", "DFT often gives a metal weak moments that the real one lacks, so this one's may not be real."]}, "run_times": {"this_property": ["Our DFT code, r²SCAN single point with Bader charges, 2 runs (18 atoms, 192 k-points, spin-polarised): 77 s to 3.3 min each on 16 vCPUs."]}}